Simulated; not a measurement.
{"formula": "C10H18N4O6", "space_group": "P-1", "property": "Bader charges", "method": {"name": "r²SCAN+rVV10, with Bader's analysis of the density", "program": "our DFT code", "known_error": "In our tests on over 100 crystals, our DFT code's and VASP's mean charges of an element differed by 0.01 e in the median, and by about 0.3 e at most, in perchlorates, where our DFT code's match a calculation with all the electrons."}, "notes": ["Sites are numbered by element in the order of the structure's list, and are given only where an element's atoms differ by 0.05 e or more.", "A Bader charge is not an oxidation state: in a salt it's usually smaller, and in an alloy it also counts how the atoms share the space.", "Our own script averages the atoms' charges, and gives any maximum of the density on a bond between two like atoms of a non-metal or metalloid to those atoms.", "The remaining notes are on the crystal's structure and ground state.", "In a crystal of molecules, the gap in r²SCAN+rVV10 was typically 35 to 45% narrower than by G₀W₀ in our tests."], "structure": {"cell": {"a": 5.425, "b": 9.409, "c": 12.681, "alpha": 104.23, "beta": 92.9, "gamma": 94.81}, "sites": [["C", "2i", 0.0336, 0.2888, 0.4037], ["C", "2i", 0.0928, 0.0591, 0.9903], ["C", "2i", 0.0997, 0.4875, 0.7924], ["C", "2i", 0.2189, 0.4528, 0.0949], ["C", "2i", 0.2151, 0.0994, 0.2929], ["C", "2i", 0.2337, 0.6218, 0.1388], ["C", "2i", 0.2694, 1.0011, 0.9063], ["C", "2i", 0.269, 0.3522, 0.3617], ["C", "2i", 0.4079, 0.1799, 0.5921], ["C", "2i", 0.444, 0.9209, 0.4848], ["H", "2i", 0.0021, 0.8583, 0.0391], ["H", "2i", 0.0754, 0.9481, 0.6226], ["H", "2i", -0.007, 0.7377, 0.2585], ["H", "2i", 0.0252, 0.3312, 0.4916], ["H", "2i", 0.069, 0.7019, 0.8688], ["H", "2i", 0.1333, 0.6873, 0.6384], ["H", "2i", 0.2017, 0.118, 0.0656], ["H", "2i", 0.1918, 0.6752, 0.0735], ["H", "2i", 0.2245, 0.4204, 0.0062], ["H", "2i", 0.2372, 0.4465, 0.3293], ["H", "2i", 0.2569, 0.911, 0.4451], ["H", "2i", 0.3705, 0.4072, 0.1316], ["H", "2i", 0.384, 0.3872, 0.6591], ["H", "2i", 0.4164, 0.6685, 0.1774], ["H", "2i", 0.4198, 0.3856, 0.426], ["H", "2i", 0.4898, 0.2235, 0.2405], ["H", "2i", 0.4249, 0.878, 0.5569], ["H", "2i", 0.4384, 0.9389, 0.1606], ["O", "2i", 0.2379, 0.1373, 0.6407], ["O", "2i", 0.2489, 0.8741, 0.8491], ["O", "2i", 0.2468, 0.9712, 0.242], ["O", "2i", 0.2806, 0.507, 0.7382], ["O", "2i", 0.4474, 0.1012, 0.9002], ["O", "2i", 0.4819, 0.3192, 0.6031], ["N", "2i", 0.0202, 0.5958, 0.871], ["N", "2i", 0.0451, 0.6393, 0.2175], ["N", "2i", 0.0618, 0.1315, 0.3746], ["N", "2i", 0.3267, 0.2261, 0.2767]], "relaxed_in": "r²SCAN+rVV10", "starting_structure": "a measured one from the Crystallography Open Database"}, "values": {"mean_charges_e": {"C": 0.88, "H": 0.22, "O": -1.27, "N": -1.28}, "charges_of_unlike_sites_e": {"C1": 0.36, "C2": 0.01, "C3": 1.98, "C4": 0.35, "C5": 1.97, "C6": 0.38, "C7": 1.68, "C8": 0.37, "C9": 1.68, "C10": 0.01, "H1": 0.06, "H2": 0.5, "H3": 0.5, "H4": 0.04, "H5": 0.5, "H6": 0.05, "H7": 0.06, "H8": 0.04, "H9": 0.03, "H10": 0.05, "H11": 0.07, "H12": 0.06, "H13": 0.66, "H14": 0.05, "H15": 0.04, "H16": 0.49, "H17": 0.04, "H18": 0.66}, "mean_basin_volumes_Å3": {"C": 6.6, "H": 4.9, "O": 16.8, "N": 13.6}}, "ground_state": {"method": "r²SCAN+rVV10", "program": "our DFT code", "energy_above_hull_meV_per_atom": 121, "magnetic_order": "none"}, "notes_on_the_results": {"notes": ["The remaining notes are on the crystal's structure and ground state.", "Its volume ends 5% smaller than in the measured structure from which it began. The calculation leaves out thermal and zero-point expansion."]}, "run_times": {"this_property": ["Our DFT code, r²SCAN+rVV10 single point with Bader charges (76 atoms, 72 k-points): 72 s on 16 vCPUs (Intel Xeon)."]}}